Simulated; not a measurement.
{"formula": "Ag5Pb2O6", "space_group": "P-31m", "property": "optical response and colour of a metal", "method": {"name": "r²SCAN", "program": "dft", "known_error": "In our tests on 21 metals, its reflectance near 633 nm missed the measured one by 4 percentage points in the median, but by 19 to 28 in copper, TiN and AuAl₂, and in an earlier test by 38 in VN."}, "notes": ["The spectrum is that of independent particles, without local fields or spin–orbit coupling. The free electrons' damping isn't calculated, but taken as 0.1 eV. The transitions between bands are smeared by 0.1 eV, and their lifetimes, which would smooth peaks and dips, are left out.", "A reflectance is a flat surface's at normal incidence, and the colour is that of its mirror reflection in daylight. They and ε are means over polarisations. The film is free-standing and has that mean ε, and the sunlight is AM1.5G. The sphere is far smaller than the wavelength, and a value for a range is a mean over photon energy.", "r²SCAN puts the filled d bands of Ag too high, so any transitions from them begin too low, in a true metal by some tenths of an eV.", "The lowest plasmon is taken as the first energy at which ε₁ rises through zero with an ε₂ under 2, or under 5 if that zero is sharp. The strongest peak of energy loss can lie far higher."], "structure": {"cell": {"a": 5.947, "c": 6.469}, "sites": [["Ag", "2e", 0, 0, 0.2253], ["Ag", "3f", 0.5, 0, 0], ["Pb", "2d", "1/3", "2/3", 0.5], ["O", "6k", 0.3783, 0, 0.3086]], "relaxed_in": "r²SCAN", "starting_structure": "a measured one from the Crystallography Open Database"}, "values": {"unscreened_plasma_energy_of_free_electrons_eV": 2.43, "least_unscreened_plasma_energy_over_polarisations_eV": 1.96, "polarisation_of_plasmon_and_onset": "across c", "lowest_plasmon_eV": 0.95, "interband_onset_eV": 1.76, "width_of_clear_window_above_plasmon_eV": 0.81, "reflectance_percent": {"450 nm": 25, "550 nm": 27, "633 nm": 24, "650 nm": 24}, "permittivity_at_633_nm": {"ε1": 7.6, "ε2": 2.9}, "interband_ε2": {"0.5 eV": 0.0, "0.75 eV": 0.01, "1 eV": 0.12, "1.25 eV": 1.3, "1.5 eV": 1.6, "2 eV": 3.0, "3 eV": 4.8, "5 eV": 5.0}, "colour_CIELAB": {"L*": 58, "a*": -4, "b*": 2, "C*": 5}, "sunlight_absorbed_by_an_opaque_piece_percent": 74, "daylight_through_a_10_nm_film_percent": 60, "width_of_hyperbolic_range_eV": 0.19, "absorption_of_a_small_sphere_in_water_um2_per_um3": {"400 to 700 nm": 9.7, "700 to 1350 nm": 2.6}, "mean_interband_ε2_from_800_to_2500_nm": 0.6}, "ground_state": {"method": "r²SCAN", "program": "dft", "energy_above_hull_meV_per_atom": 0, "magnetic_order": "none"}, "notes_on_the_results": {"notes": ["The free electrons' plasma energy is 2.43 eV (2.6 across c and 2.0 along c). The plasmon is given for light polarised across c, where the crystal conducts best. With the transitions between bands, the lowest plasmon lies at 0.95 eV, where that polarisation's ε₁ rises through zero and ε₂, with the free electrons' part, is 0.84. By axis, the lowest plasmons are: 0.95 eV across c and 0.66 eV along c.", "Up to 8 eV, the mean ε₂ of the transitions between bands has local peaks of 5.5 at 2.4 eV and 6.2 at 3.9 eV. For light polarised across c, the ε₂ of the transitions between bands first reaches 1 at 1.76 eV. It stays under 1 from the plasmon up to 1.76 eV, which is a clear window of 0.81 eV.", "Between 0.5 and 5 eV, a small sphere of it in water absorbs with its most prominent peak at 0.80 eV, where its cross-section for each volume is 41 μm² per μm³ and ε is −3.2 + 1.3i for the polarisation that absorbs most. The sphere's plasmon needs ε₁ near −3.5 and a small ε₂.", "From 0.70 eV to 0.89 eV the crystal is hyperbolic: ε₁ is negative for one polarisation and positive for another, and in both larger in size than ε₂. The loss matters least at 0.76 eV, where ε is −4.4 + 1.6i across c and 2.5 + 0.87i along c. Its lower end is set by the positive ε₁, and just beyond it ε is 0.91 + 1.2i along c. Its upper end is set by the negative ε₁, and just beyond it ε is −0.94 + 0.97i across c."]}, "run_times": {"this_property": ["r²SCAN single point with independent-particle optics (13 atoms, 448 k-points, 61 empty bands): 47 min on 4 vCPUs (AMD EPYC)."]}}